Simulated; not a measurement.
{"formula": "PdSe", "space_group": "P4_2/m", "property": "core-level shift in X-ray photoemission", "of": {"line": "Pd 3d", "reference": "palladium, in space group 225"}, "method": {"name": "r²SCAN without spin–orbit coupling, with a core electron lifted to the Fermi level on one atom in a supercell of 32 atoms, and the valence electrons relaxed (ΔSCF). Our own script subtracts the reference crystal's result", "program": "VASP 6.6.1", "known_error": "In our tests on 43 lines of metals it missed the measured shifts by 0.3 eV on average, and Pd's and Pt's in intermetallics were about 0.6 too high."}, "notes": ["The sites of Pd are numbered as the structure lists them, and a value without a site is the mean over its atoms.", "A positive shift is a higher binding energy than the reference's. The initial-state part is from the level's depth in the ground state, and the screening part is positive where the hole is screened less well than in the reference. Satellites, vibrations and surfaces are left out.", "The level's depth is from the crystal's own cell, and the screening part from two runs of the supercell with the same settings, with the hole and without. There the hole's atom is a species of its own, and the others may have softer PAW files.", "The reference was calculated at its measured structure."], "caution": "The crystal's structure or ground state is in some doubt; see the notes after the results.", "structure": {"cell": {"a": 6.789, "c": 6.96}, "sites": [["Pd", "2c", 0, 0.5, 0], ["Pd", "2e", 0, 0, 0.25], ["Pd", "4j", 0.4684, 0.26, 0], ["Se", "8k", 0.1934, 0.3077, 0.229]], "relaxed_in": "r²SCAN", "starting_structure": "a calculated one from the Materials Project"}, "values": {"binding_energy_from_the_fermi_level_eV": 336.1, "binding_energy_shift_eV": 1.02, "initial_state_part_eV": 0.05, "screening_part_eV": 0.97, "binding_energy_from_the_fermi_level_by_site_eV": {"Pd1": 336.1, "Pd2": 336.1, "Pd3": 336.1}, "binding_energy_shift_by_site_eV": {"Pd1": 1.02, "Pd2": 1.02, "Pd3": 1.02}, "initial_state_part_by_site_eV": {"Pd1": -0.11, "Pd2": 0.12, "Pd3": 0.09}, "screening_part_by_site_eV": {"Pd1": 1.13, "Pd2": 0.89, "Pd3": 0.93}, "counted_from": "the Fermi level", "reference_counted_from": "the Fermi level"}, "ground_state": {"method": "r²SCAN", "program": "our DFT code", "energy_above_hull_meV_per_atom": 0, "magnetic_order": "none"}, "notes_on_the_results": {"notes": ["The supercell has few carriers with which to screen the hole at Pd1, Pd2 and Pd3, and its Fermi level rises by 0.4 eV, so the energy may be too high by up to that much.", "The remaining notes are on the crystal's structure and ground state.", "The ground state's bands, in r²SCAN, touch or overlap only slightly, and that functional can close a real gap."]}, "run_times": {"this_property": ["VASP, r²SCAN ground state with its core levels, 2 runs: 15 s (1 atom, 24×24×24 k-mesh) and 3.3 min (16 atoms, 250 k-points) on 16 vCPUs.", "VASP, r²SCAN ΔSCF core-level binding energy from a ground state and a core-hole run, 4 runs (4×4×4 k-mesh): from 4.9 min (27 atoms) to 13 min (32 atoms) on 16 vCPUs, summing to 30 min.", "Together these used 9.0 vCPU-hours.", "Its runs, timed or not, include those on its reference."]}}